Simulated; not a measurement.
{"formula": "CeY2S5", "space_group": "Cmcm", "property": "effective masses", "method": {"name": "r²SCAN+rVV10 without spin–orbit coupling or phonons, as the bare bands' conductivity masses, averaged over each edge's carriers at 300 K", "program": "The DFT code and BoltzTraP2 26.3.1"}, "notes": ["A carrier's mass is the harmonic mean over directions.", "The distance to the next band is the least at one k-point, among the states within 0.1 eV of the edge.", "A density-of-states mass gives the effective density of states at 300 K, and can lie under the conductivity mass where a band isn't parabolic.", "Values are capped at 50 mₑ. A heavier mass is only rough, and the interpolation's noise can make it far too light.", "Coordinates of k are in the reciprocal axes of the conventional cell.", "The remaining notes are on the crystal's structure and ground state.", "r²SCAN leaves the 4f electron of trivalent Ce at the Fermi level, which can make an insulator a metal. A partly filled 4f shell has several states in r²SCAN, and a calculation can end in one that is up to 0.1 eV per atom above the lowest."], "caution": "Some of these results are doubtful; see the notes after them.", "values": {"electron_mass_mₑ": "over 50", "electron_masses_by_direction_mₑ": {"along a": 25, "along c": "over 50", "along b": "over 50"}, "electron_density_of_states_mass_mₑ": 25, "effective_density_of_conduction_states_at_300_K_per_cm3": 3.1e+21, "conduction_bottom_at": "Γ", "distance_to_the_next_conduction_band_eV": 0.0, "hole_mass_mₑ": 1.1, "hole_masses_by_direction_mₑ": {"along c": 0.48, "along b": 2.2, "along a": 8.3}, "hole_density_of_states_mass_mₑ": 2.5, "effective_density_of_valence_states_at_300_K_per_cm3": 1e+20, "valence_top_at": "near k = (0.19, 0, 0)", "distance_to_the_next_valence_band_eV": 0.3}, "structure": {"cell": {"a": 5.306, "b": 13.1, "c": 13.167}, "sites": [["Ce", "4c", 0, 0.2002, 0.25], ["Y", "8f", 0, 0.1445, 0.5568], ["S", "4c", 0, 0.7604, 0.25], ["S", "8f", 0, 0.0474, 0.1213], ["S", "8f", 0, 0.3144, 0.0715]], "relaxed_in": "r²SCAN+rVV10", "starting_structure": "a calculated one from the Alexandria database"}, "ground_state": {"method": "r²SCAN+rVV10", "program": "dft", "energy_above_hull_meV_per_atom": 114, "magnetic_order": "none"}, "notes_on_the_results": {"notes": ["Electrons, whose edge lies at Γ: 25.0 mₑ along a, 320 along c and 820 along b, with a harmonic mean of 68. Their density-of-states mass, with all bands and valleys, is 25.0 mₑ. At the edge's own wavevector, the next band lies 0.01 eV higher. Among the states within 0.1 eV of the edge, that vertical distance falls to zero.", "HSE06 puts the conduction bottom at zone-boundary point k = (0.5, 0.5, 0), so the electrons' masses may differ from these.", "The gap of these bands, 0.99 eV, is well under HSE06's with spin–orbit coupling, 1.80, so their edges may be other states than the real ones, or have other shapes.", "The conduction band may be cerium's 4f, which r²SCAN misplaces.", "The remaining notes are on the crystal's structure and ground state.", "At its size, the gap in r²SCAN+rVV10 is typically 20 to 40% too narrow, by our tests, and can be under half the real one.", "Its Ce comes out tetravalent, with no moment, which is doubtful in a compound without N, O, F or Cl: in our tests Ce was trivalent in all 30 such compounds that had a gap and a measured structure, though most of their formulas ask for that. So the real crystal, if it exists, may have moments on Ce, and then a narrower gap or none, whatever the method's usual error."], "on_the_method": {"known_error": "We have no test on bands as narrow as its electrons', whose masses depend strongly on the functional, and whose real carriers often hop as small polarons."}}, "run_times": {"this_property": ["r²SCAN+rVV10 single point with band energies, 6 runs (16 atoms, 48 k-points): from 5 s (bands at 34 k-points) to 42 s (bands at 320 k-points) on 16 vCPUs, summing to 1.9 min.", "r²SCAN+rVV10 single point with band energies (16 atoms, 48 k-points, bands at 1 k-point): 19 s on 4 vCPUs (Intel Xeon).", "BoltzTraP2, band interpolation and Boltzmann transport (16 atoms, 18 bands, 463 irreducible k-points): 17 s on 4 vCPUs (Intel Xeon).", "Together these used 34 vCPU-minutes."]}}